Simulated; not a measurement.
{"formula": "SrCaGa", "space_group": "Pnma", "property": "orbital make-up of the electronic states", "method": {"name": "r²SCAN, with Löwdin's projections of the states", "program": "our DFT code", "known_error": "In our tests on 61 crystals, our DFT code and VASP agreed within 0.05 eV on a centre and 1 point on a share nine times in ten, but another choice of orbitals often changes a share by 10 to 60% of itself, and typically moves a centre by 0.1 eV, or by 0.3 for an early metal's d and 0.7 for a metal's p."}, "notes": ["Our DFT code projects the states on free atoms' orbitals, made orthogonal by Löwdin's method, and our own script averages over energy, so counts and shares are approximate.", "A shell's centre is the mean energy of the middle 80% of its filled states, over all its element's atoms, and its marks are the means around their 10% and 90% points. Its count includes its share of the bonds, so a formally empty shell has one too.", "Energies are from the Fermi level, and states are counted down to −17 eV. A shell may have gaps between its marks, so its centre is a mean and needn't be a level. Weight in a distant band can pull a mark far out, and the centre too.", "Densities of states are of both spins, and are converged to about 5%, except beside narrow peaks and in dips. Those at the Fermi level are averaged over about 0.1 eV, so beside a steep edge they take in its tail.", "The rest of the states lies in shells that aren't named, such as most elements' outer s, or in no orbital, as between the atoms. Most metals' empty p shells aren't projected on, so their neighbours' counts and shares take in part of that weight.", "The empty d shells of Sr and Ca are projected on for the shares, and not for the counts.", "The d shells of Sr and Ca are wide enough to take in part of the neighbours' states, so their weight at the Fermi level can be too high."], "structure": {"cell": {"a": 7.661, "b": 3.808, "c": 13.866}, "sites": [["Sr", "4c", 0.1366, 0.25, 0.1135], ["Ca", "4c", 0.125, 0.25, 0.373], ["Ga", "4c", 0.1201, 0.25, 0.7562]], "relaxed_in": "r²SCAN", "starting_structure": "a calculated one from the Alexandria database"}, "values": {"filled_shells": {"Ga 4s": {"electrons_per_atom": 1.7, "centre_eV": -5.76, "lower_mark_eV": -6.8, "upper_mark_eV": -2.9}, "Ga 4p": {"electrons_per_atom": 3.0, "centre_eV": -1.25, "lower_mark_eV": -2.8, "upper_mark_eV": -0.3}}, "states_at_the_fermi_level_per_eV_per_atom": 0.63, "mean_states_per_eV_per_atom_in_ranges_from_the_fermi_level": {"−1.5 to 0 eV": 0.7, "−0.3 to 0 eV": 0.7, "0 to 0.3 eV": 0.57, "0 to 1.5 eV": 0.76}, "shares_at_the_fermi_level_percent": {"Sr 4d": 30, "Ga 4p": 29, "Ca 3d": 22, "Ga 4s": 2, "the rest": 17}, "states_at_the_fermi_level_per_eV_per_atom_of_its_element": {"Sr 4d": 0.58, "Ca 3d": 0.41, "Ga 4s": 0.037, "Ga 4p": 0.54}}, "ground_state": {"method": "r²SCAN", "program": "our DFT code", "energy_above_hull_meV_per_atom": 63, "magnetic_order": "none"}, "notes_on_the_results": {"notes": ["Within 1.5 eV of the Fermi level the density of states, per eV and atom and averaged over about 0.1 eV, is highest (1.09) at −0.85 eV. It stays above half of that from −1.28 to −0.48 eV. Within 1.5 eV of the Fermi level it is lowest (0.45) at −0.40 eV.", "The remaining notes are on the crystal's structure and ground state.", "Another structure of this formula, one from Alexandria in space group Pnma too but with its atoms arranged differently, lies 40 meV per atom below the crystal."]}, "run_times": {"this_property": ["Our DFT code, r²SCAN single point with density of states, 2 runs (12 atoms, 135 k-points, 765-point k-mesh for the density of states): 56 to 63 s each on 16 vCPUs (Intel Xeon).", "Of these, the runs added for the analysis of the shells (methods run: r²SCAN) used 15 vCPU-minutes.", "Of these, the runs added for the analysis of the Fermi level (methods run: r²SCAN) used 17 vCPU-minutes.", "A calculation may also rest on runs that weren't added for it."]}}